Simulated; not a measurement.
{"formula": "Ca3In2Ge3O12", "space_group": "Ia-3d", "property": "electric field gradients and quadrupole couplings", "method": {"name": "r²SCAN", "program": "dft", "known_error": "In our tests on 74 crystals, 83 quadrupole couplings of various elements lay typically 10% from the measured ones, and within 25% four times in five, though small ones can be far off."}, "notes": ["The gradients are for atoms at rest. Vzz is the tensor's principal value of largest size. A coupling is the size of eQVzz/h, for the isotope's tabulated quadrupole moment Q (Stone, IAEA, INDC(NDS)-0833, 2021).", "Spin–orbit coupling is left out, which can move the gradients at and beside In. In our tests it moved some heavy elements' by next to nothing, and Bi's in Bi₂Se₃ by over half.", "The remaining notes are on the crystal's structure and ground state.", "The gap in r²SCAN is typically 20 to 30% too narrow, by our tests."], "structure": {"cell": {"a": 12.602}, "sites": [["Ca", "24c", 0.125, 0, 0.25], ["In", "16a", 0, 0, 0], ["Ge", "24d", 0.375, 0, 0.25], ["O", "96h", 0.0349, 0.0552, 0.6578]], "relaxed_in": "r²SCAN", "starting_structure": "a calculated one from the Materials Project"}, "values": {"sites": {"Ca": {"Vzz_1e21_V_per_m2": -2.38, "asymmetry": 0.2, "isotope": "43Ca", "quadrupole_coupling_size_MHz": 2.35, "highest_NQR_line_MHz": 0.502}, "In": {"Vzz_1e21_V_per_m2": 1.96, "asymmetry": 0.0, "Vzz_axis": "along ⟨111⟩", "isotope": "115In", "quadrupole_coupling_size_MHz": 36.5, "highest_NQR_line_MHz": 6.09}, "Ge": {"Vzz_1e21_V_per_m2": -4.48, "asymmetry": 0.0, "isotope": "73Ge", "quadrupole_coupling_size_MHz": 21.2, "highest_NQR_line_MHz": 3.54}, "O": {"Vzz_1e21_V_per_m2": 9.81, "asymmetry": 0.42, "isotope": "17O", "quadrupole_coupling_size_MHz": 6.07, "highest_NQR_line_MHz": 1.77}}}, "ground_state": {"method": "r²SCAN", "program": "dft", "energy_above_hull_meV_per_atom": 0, "magnetic_order": "none"}, "notes_on_the_results": {"notes": ["Among the atoms of In, Vzz lies along 4 different directions.", "By Löwdin's projections, In's p orbital along the axis of Vzz holds 0.40 electrons, and the two across it 0.40 each on average. These counts move charge from anions to cations, so they compare only between sites with like neighbours, and to about 0.03 electron. In our tests an imbalance of under 0.2 electron followed the gradient poorly."]}, "run_times": {"this_property": ["r²SCAN single point with electric field gradients (80 atoms, 4×4×4 k-mesh): 15 s on 16 vCPUs (AMD EPYC).", "r²SCAN single point (80 atoms, 4×4×4 k-mesh): 1.9 min on 16 vCPUs (Intel Xeon).", "Together these used 34 vCPU-minutes."]}}